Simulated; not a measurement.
{"material": "amorphous B₃₇Si₃₂Ca₃₁ oxide", "nominal_atomic_percent": {"B": 14.77, "Ca": 12.38, "O": 60.08, "Si": 12.77}, "how_its_cells_were_made": "The learned potential PET-MAD-S 1.6 cooled 6 melts of about 102 atoms (starting temperature 3300 to 4200 K) at 90 to 120 K/ps, with its pressure corrected to DFT's, to 45% of their starting temperature, and then to 300 K in a few ps. VASP, in r²SCAN+rVV10 without spin, then relaxed each glass's atoms and volume at 0 K. Springs kept the hot anions from pairing. So fast a quench leaves more disorder than a real glass has, and the composition may really crystallise or unmix.", "cell": "Number 4 of 6. One cell's values scatter about the glass's.", "atoms_in_the_cell": {"B": 16, "Ca": 13, "O": 63, "Si": 13}, "structure": {"method": "A learned potential's quench, last relaxed in r²SCAN+rVV10 by our DFT code.", "cubic_cell_side_angstrom": 10.958, "positions_angstrom": {"B": [[3.64, 9.28, 7.5], [9.23, 7.61, 0.8], [0.26, 3.03, 9.19], [5.45, 3.08, 2.54], [7.35, 7.59, 10.07], [5.76, 10.32, 10.16], [7.21, 8.22, 4.72], [1.48, 2.81, 5.6], [7.96, 5.15, 8.49], [7.47, 2.88, 7.97], [10.74, 0.52, 9.13], [9.51, 8.38, 9.3], [3.91, 4.52, 1.44], [10.89, 5.8, 1.71], [1.08, 7.25, 3.44], [6.96, 5.6, 6.28]], "Ca": [[7.14, 9.22, 1.98], [6.28, 8.18, 7.69], [3.88, 7.13, 10.18], [8.16, 1.05, 10.79], [0.32, 9.27, 1.52], [10.79, 5.74, 9.72], [2.5, 0.38, 9.95], [9.95, 4.23, 6.31], [1.04, 2.5, 2.39], [7.41, 5.14, 0.31], [9.29, 0.81, 6.52], [0.76, 10.67, 4.53], [10.24, 7.74, 5.91]], "O": [[0.76, 8.47, 3.91], [10.31, 8.47, 8.21], [5.9, 10.33, 8.76], [6.18, 7.05, 9.7], [6.65, 0.03, 6.43], [0.73, 6.92, 2.13], [9.44, 0.53, 8.95], [0.11, 10.28, 6.6], [9.6, 5.95, 4.64], [0.6, 10.34, 9.23], [10.21, 3.57, 8.57], [4.07, 5.15, 4.78], [1.78, 6.32, 4.2], [1.21, 3.89, 9.83], [8.18, 0.33, 1.99], [9.28, 8.47, 1.87], [0.57, 1.67, 9.34], [4.55, 1.25, 7.44], [2.39, 0.92, 3.63], [7.79, 7.42, 0.41], [8.12, 8.33, 9.14], [4.48, 10.47, 10.6], [0.35, 5.81, 7.21], [6.31, 9.26, 4.39], [3.02, 4.78, 2.42], [6.66, 2.76, 3.0], [4.42, 10.66, 2.27], [0.26, 4.54, 1.85], [9.37, 0.04, 4.45], [2.39, 2.56, 6.62], [8.61, 5.75, 9.46], [6.89, 1.73, 8.59], [4.49, 9.51, 6.34], [4.66, 3.82, 7.01], [2.55, 10.09, 7.78], [1.84, 6.69, 9.26], [6.82, 10.21, 10.92], [7.99, 5.62, 7.18], [8.13, 2.8, 6.84], [1.47, 8.09, 6.99], [4.87, 0.56, 4.61], [5.24, 4.2, 1.68], [4.07, 8.31, 8.29], [0.24, 2.33, 5.62], [10.84, 0.48, 2.35], [2.45, 2.22, 0.53], [9.78, 6.21, 0.94], [7.79, 8.11, 5.91], [3.51, 4.64, 0.1], [7.41, 7.32, 3.66], [8.12, 3.09, 0.81], [7.23, 4.0, 8.76], [10.03, 8.15, 10.55], [4.59, 8.27, 1.1], [3.05, 5.91, 7.07], [5.71, 6.09, 6.66], [4.35, 2.35, 2.79], [3.4, 2.77, 9.11], [7.13, 5.14, 5.03], [1.86, 3.68, 4.53], [9.28, 2.43, 3.18], [8.09, 4.88, 2.66], [2.34, 9.8, 0.74]], "Si": [[5.54, 10.31, 5.39], [8.17, 5.86, 3.97], [0.86, 9.47, 7.77], [8.12, 3.23, 2.4], [1.68, 6.6, 7.66], [3.94, 0.86, 3.31], [2.63, 3.38, 10.43], [4.32, 5.27, 6.37], [6.0, 0.65, 7.79], [2.66, 4.99, 3.99], [3.71, 2.63, 7.51], [9.35, 0.72, 3.0], [3.91, 9.69, 1.05]]}}, "density": {"method": "The volume that VASP's r²SCAN+rVV10 gave after the learned potential's quench.", "known_error": "It was 4% from the measured density (root mean square) in 45 oxide glasses and dense films.", "g_per_cm3": 2.61}, "thermal_conductivity": {"method": "Calculated by the harmonic theory of Allen and Feldman, in r²SCAN+rVV10 without spin, by our plane-wave PAW DFT code. That relaxed the cell's atoms again at its volume, to 0.003 eV/Å, and found its force constants by perturbation theory, at 500 eV and Γ. They were interpolated to 4×4×4 wavevectors, with the long-ranged forces of the Born charges. A mode's diffusivity sums its couplings to the others by the heat flux, and we gave that sum's delta function a Gaussian's standard deviation of 1.4 meV, which is four spacings of the lower half of the modes. The modes have Bose–Einstein statistics, and the structure is frozen at every temperature. Anharmonicity, the long free paths of sound waves, any electrons' heat and a film's interfaces are left out.", "known_error": "It usually reads low, and it failed its check on films. For about 55 bulk oxide glasses at room temperature, it gave a median 0.8 of the measured value, and 0.65 to 1.1 for eight in ten. About a quarter of those were measured as diffusivities, which we multiplied by our own heat capacities. For 19 oxide and nitride films the median was 0.8 too, but that range was 0.5 to 1.6, and it predicted the changes between one laboratory's films no better than assuming none. In–Zn and In–Ga–Zn oxides read 0.45 to 0.75, and no oxide of Hf or Zr could be checked. Other temperatures are nearly unchecked, and the cold values can be much lower still, as Si₃N₄'s was at 100 K.", "at_300_k_w_per_m_k": 0.753, "along_x_y_and_z_at_300_k_w_per_m_k": [0.702, 0.789, 0.769], "by_temperature_w_per_m_k": {"100 K": 0.417, "150 K": 0.556, "200 K": 0.647, "250 K": 0.709, "300 K": 0.753, "400 K": 0.813, "500 K": 0.851, "600 K": 0.875}}, "dielectric_response": {"method": "Perturbation theory in r²SCAN+rVV10 by our DFT code, on a shifted 2×2×2 mesh, with the ions' part from the harmonic modes at Γ. One soft mode can dominate that part in a cell.", "known_error": "These weren't themselves checked against measurements. In 356 oxide cells both constants were a median 2% above those of a method in VASP, whose static constant erred by about 25% against measured oxides. That one was 1.6 to 1.8 times too high for five of nine films with much La or Zr, and only 0.4 to 0.6 of the four highest measured constants, those of Nb₂O₅, SrTa₂O₆, LaLuO₃ and a bismuth borate.", "electronic_dielectric_constant": 2.57, "static_dielectric_constant": 7.17, "mean_born_charges_e": {"B": 2.19, "Ca": 2.36, "O": -1.71, "Si": 3.24}}, "run_times": ["r²SCAN+rVV10 relaxation, perturbation theory with a field and Allen–Feldman sums in our DFT code (105 atoms): 456 s on 16 vCPUs (AMD EPYC)."]}